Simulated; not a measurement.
{"formula": "Ag2B2SeS3", "space_group": "C2", "property": "dielectric response", "method": {"name": "r²SCAN perturbation theory, at 0 K", "program": "dft"}, "notes": ["The indices and the reflectance, at normal incidence, hold well below the gap and above the vibrations, and the polarisability is by Clausius and Mossotti's relation. A single permittivity is a mean over directions, and the single index and the reflectance follow from the mean electronic permittivity. The principal indices are listed lowest first, and the birefringence is their spread.", "Tensors have x along a and y in the plane of a and b, and a Born tensor is that of the atom at its site's listed position, with a row for each direction of the field. An element's sites are numbered in the structure's order.", "The listed frequencies are harmonic, at Γ and transverse, with each degenerate set given once. Stability away from Γ wasn't calculated.", "The static permittivity is for a cell that keeps its shape, so it leaves out any part from a piezoelectric strain.", "The remaining notes are on the crystal's structure and ground state.", "r²SCAN puts Cu's and Ag's filled d levels too high, so such a compound's gap is typically 0.6 to 1.1 eV too narrow, and can close."], "caution": "Some of these results are doubtful; see the notes after them.", "values": {"static_permittivity": 9.94, "electronic_permittivity": 7.42, "ionic_permittivity": 2.52, "refractive_index": 2.72, "principal_refractive_indices": [2.614, 2.723, 2.831], "birefringence": 0.217, "reflectance_below_the_gap": 0.214, "electronic_polarisability_Å3_per_formula_unit": 21.9, "static_permittivity_tensor": [[9.36, 0, -0.22], [0, 10.0, 0], [-0.22, 0, 10.4]], "electronic_permittivity_tensor": [[6.86, 0, -0.18], [0, 7.42, 0], [-0.18, 0, 7.99]], "born_charges_e": [{"site": "Ag", "mean": 1.13, "tensor": [[1.07, 0.09, -0.16], [0.08, 1.24, 0.05], [-0.15, -0.02, 1.1]]}, {"site": "B", "mean": 1.98, "tensor": [[1.79, 0.1, 0.01], [-0.15, 2.02, 0.15], [-0.08, -0.13, 2.15]]}, {"site": "Se", "mean": -1.4, "tensor": [[-1.04, 0, 0.02], [0, -1.12, 0], [-0.03, 0, -2.05]]}, {"site": "S1", "mean": -1.55, "tensor": [[-1.91, 0, 0.3], [0, -1.43, 0], [0.47, 0, -1.31]]}, {"site": "S2", "mean": -1.64, "tensor": [[-1.38, 0.36, -0.01], [0.53, -1.98, 0.37], [0, 0.31, -1.57]]}], "infrared_active_frequencies_cm-1": [38, 47, 66, 92, 122, 133, 173, 209, 255, 267, 278, 312, 337, 367, 390, 478, 537, 565, 584, 636, 656], "permittivity_that_each_adds": [0.03, 0.01, 0.03, 0.37, 0.47, 0.31, 0.01, 0.03, 0.0, 0.01, 0.03, 0.09, 0.0, 0.0, 0.1, 0.33, 0.01, 0.18, 0.13, 0.2, 0.18], "other_optical_frequencies_cm-1": [], "highest_polar_longitudinal_frequency_cm-1": 682}, "structure": {"cell": {"a": 10.075, "b": 5.472, "c": 5.699, "beta": 121.21}, "sites": [["Ag", "4c", 0.1391, 0, 0.8991], ["B", "4c", 0.1289, 0.463, 0.3893], ["Se", "2a", 0, 0.6348, 0], ["S", "2b", 0, 0.296, 0.5], ["S", "4c", 0.2593, 0.2235, 0.3529]], "relaxed_in": "r²SCAN", "starting_structure": "a guess, made by putting other elements into a known structure and scaling its cell"}, "ground_state": {"method": "r²SCAN", "program": "dft", "energy_above_hull_meV_per_atom": 83, "magnetic_order": "none"}, "notes_on_the_results": {"notes": ["The k-mesh may be coarse for the vibrations. It wasn't refined further, since a small error in their forces would change the static permittivity by under 4%.", "Of the 2.52 that the ions add to the mean permittivity, 0.47 comes from the vibration at 122 cm⁻¹ (kinetic energy 50% Ag, 27% S and 17% Se), 0.37 from that at 92 cm⁻¹ (47% Ag, 27% S and 17% Se) and 0.33 from that at 478 cm⁻¹ (58% B and 41% S). The polar vibrations' mean frequency, weighted by what each adds and taken over inverse squares, is 157 cm⁻¹. That leaves out those under 92 cm⁻¹, which together add only 0.07.", "The lowest optical vibration's kinetic energy is 80% Ag, and the highest one's 86% B and 14% S."], "on_the_method": {"known_error": "In our tests against measurements, in r²SCAN, electronic permittivities over 5, in transition metals' compounds, were typically 16% too high (12 crystals), and static ones under 20 in those compounds were 13% off (10, mostly measured at room temperature)."}}, "run_times": {"this_property": ["r²SCAN DFPT Γ-point phonons, permittivity and Born charges with their ground state (8 atoms, 120 k-points, further k-points of its own for the field's response): 37 s on 16 vCPUs (AMD EPYC)."]}}